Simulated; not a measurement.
{"formula": "La2Pd4Ge3P", "space_group": "P-4m2", "property": "electric field gradients and quadrupole couplings", "method": {"name": "r²SCAN", "program": "dft", "known_error": "In our tests on 74 crystals, 83 quadrupole couplings of various elements lay typically 10% from the measured ones, and within 25% four times in five, though small ones can be far off."}, "notes": ["The gradients are for atoms at rest. Vzz is the tensor's principal value of largest size. A coupling is the size of eQVzz/h, for the isotope's tabulated quadrupole moment Q (Stone, IAEA, INDC(NDS)-0833, 2021). A site's number counts its element's sites in the structure's order."], "caution": "Some of these results are doubtful; see the notes after them.", "structure": {"cell": {"a": 4.412, "c": 9.864}, "sites": [["La", "2g", 0, 0.5, 0.2584], ["Pd", "1a", 0, 0, 0], ["Pd", "1b", 0.5, 0.5, 0], ["Pd", "2g", 0, 0.5, 0.6151], ["Ge", "1c", 0.5, 0.5, 0.5], ["Ge", "2g", 0, 0.5, 0.8708], ["P", "1d", 0, 0, 0.5]], "relaxed_in": "r²SCAN", "starting_structure": "a calculated one from the Alexandria database"}, "values": {"sites": {"La": {"Vzz_1e21_V_per_m2": -1.97, "asymmetry": 0.39, "Vzz_axis": "at right angles to c", "isotope": "139La", "quadrupole_coupling_size_MHz": 9.8, "highest_NQR_line_MHz": 2.07}, "Pd1": {"Vzz_1e21_V_per_m2": null}, "Pd2": {"Vzz_1e21_V_per_m2": null}, "Pd3": {"Vzz_1e21_V_per_m2": null}, "Ge1": {"Vzz_1e21_V_per_m2": -12.7, "asymmetry": 0.0, "isotope": "73Ge", "quadrupole_coupling_size_MHz": 60.2, "highest_NQR_line_MHz": 10.0}, "Ge2": {"Vzz_1e21_V_per_m2": -1.07, "asymmetry": 0.85, "isotope": "73Ge", "quadrupole_coupling_size_MHz": 5.09, "highest_NQR_line_MHz": 0.796}, "P": {"Vzz_1e21_V_per_m2": -3.95, "asymmetry": 0.0}}}, "ground_state": {"method": "r²SCAN", "program": "dft", "energy_above_hull_meV_per_atom": 53, "magnetic_order": "none"}, "notes_on_the_results": {"notes": ["In 10²¹ V/m², Vzz comes out as +1.47 (asymmetry 0.00) at Pd1, +0.68 (asymmetry 0.00) at Pd2 and −0.95 (asymmetry 0.76) at Pd3. That isn't given as a value, since it's what is left of large parts that cancel, on which our codes have disagreed.", "At Ge1, Ge2 and P, a coarser mesh of k-points may change the gradient by up to a quarter, or by 0.04 × 10²¹ V/m² where it is small.", "Where the asymmetry is near 1, Vzz's sign and axis say little."]}, "run_times": {"this_property": ["r²SCAN single point with electric field gradients (10 atoms, 2,028 k-points): 32 s on 16 vCPUs (AMD EPYC).", "r²SCAN single point with electric field gradients (10 atoms, 968 k-points): 53 s on 4 vCPUs (AMD EPYC).", "Together these used 12 vCPU-minutes."]}}